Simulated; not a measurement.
{"fragment": "NbF5", "formula": "NbF5", "covered_by": "F*, 21 in the cell, or 13.7 a nm²", "face": "NbSi₂(10-12)", "about": "Part of a network of reactions for the thermal atomic layer deposition of NbSi2 on itself. The slab was cut from the crystal at rev-vdW-DF2's lattice (a = 4.810, c = 6.607 Å), and is 7.6 Å thick, with its lowest 52% of atoms held and Si outermost. In rev-vdW-DF2 it had the lowest surface energy, by only 1 to 3%, of 24 endings of 6 low-index faces that aren't polar, each in its smallest cell, at chemical potentials midway between those of the film's equilibria with its two neighbouring solids. In rev-vdW-DF2's tests of this slab with Cl, CO and an adatom, a finer k-mesh than the energies' moved an energy of adsorption by up to 0.006 eV (0.5%), a wider cell (where the site was the same) by 0.01 eV (1.0%), and more held layers by 0.03 eV (2.5%), where the percentages are of those energies' mean size.", "method": "Plane-wave PAW DFT in our DFT code. rev-vdW-DF2 made the structures and vibrations, from starts that learned potentials proposed, and r²SCAN+rVV10, optB88-vdW and RPBE are single points on those structures. optB88-vdW is close kin to rev-vdW-DF2, so their agreement shows little. RPBE has no dispersion, so it binds large fragments too weakly, to the slab and to each other. A star marks what is adsorbed. Energies are electronic, with no zero-point energy unless they say so. PET-MAD ran with D3 dispersion. The slab is Nb27Si60, with its lowest 45 atoms held, in a cell of 1.53 nm² by 27.5 Å, with a dipole correction. Its k-mesh is 2×2 shifted for structures and 3×3 shifted for energies, which are extrapolated from a Gaussian smearing of 0.2 eV. Each energy had a search for lower electronic states. rev-vdW-DF2's also tested for a magnet, and the other methods have spin only where it found one. In a bond or a structure the slab's atoms are marked (s) and the layer's (l), and z is from the slab's highest atom under the layer alone. Atoms count as bonded within 1.22 times the sum of their covalent radii plus 0.1 Å, and hollows of different stacking aren't told apart. Wavenumbers are with the slab held still, so by the reduced mass the stretch of a bond to one of its atoms is too low, by up to about half where that atom is much the lighter. The layer is held still too, so the stretch of a heavy atom's bond to one of its light atoms can be several times too low. The layer's copies are spectators, and whatever the equation names is added to them. Every structure has that same count, which stay whole on the slab but are arranged anew, and its energy is taken against the layer alone, as its own search arranged it, which needn't be the lowest way. What is added can squeeze the spectators into the rest of a small cell, which can cost more than on a wide face at this coverage. Only a metal atom that is added, bare or in a complex, may bond to spectators, and not if one of its ligands is their like. Any other bond to one counts as another species, and so as another step. Whether such a layer would form, or last at a process's temperature, isn't tested here.", "the_layer_alone_in_rev-vdW-DF2": {"copies_by_their_bonds": {"F to 1 Nb and 1 Si": 10, "F to 1 Si": 10, "F to 2 Nb": 1}, "it_rebuilds_the_face": "It moves atoms of the slab by up to about 1.6 Å."}, "known_errors": ["Against 9 binding energies of H, O and small molecules on Ru, Rh and Ir, derived from measurements, the mean absolute error was 0.33 eV (29% of the mean size) in rev-vdW-DF2, 0.49 (43%) in r²SCAN+rVV10, 0.33 (29%) in optB88-vdW and 0.29 (25%) in RPBE. In rev-vdW-DF2, all of them were too strong. RPBE's error is mostly that of NH₃ and two alkanes, which it binds too weakly or not at all. In rev-vdW-DF2, 7 differences between them of over 0.2 eV (0.61 on average) were 25% off, and 100% had the right sign. So rev-vdW-DF2 missed our pass mark (0.2 eV and 25%, with differences under 50% off and 85% right in sign). Trends between faces are barely tested. No measured case had a halogen, a precursor or a large ligand, or was on Mo or a compound.", "In all 26 whole reactions that were checked against tabulated enthalpies (of metal halides, carbonyls and RuO₄), all four methods put the way from the gaseous precursor to the film too far uphill, by a mean 1.6 to 1.9 eV a molecule (47% to 57% of the mean size). Their spread doesn't show this error, and how it's shared among the steps is unknown.", "That check is of clean faces. Among spectators only two values were checked, water's binding among O on Ru and CO's barrier to burning among O on Rh (with 0.44 of a layer, against the measured 0.5), and the mean absolute error was 0.18 eV (20% of the mean size) in rev-vdW-DF2, 0.33 (37%) in r²SCAN+rVV10, 0.18 (21%) in optB88-vdW and 0.27 (30%) in RPBE. These are too few for a pass.", "A lower arrangement may exist. A fragment that is no step's reactant has seldom had such a start.", "Of 161 random states and tops on covered faces, a search twice as long from another seed found one lower by over 0.1 eV for 29 (18%), by 1.12 eV at most, and only a higher one for 25. It found one for 1 of the 2 that had none.", "In 14 random cases with no spin in the narrower cells, VASP's r²SCAN+rVV10 gave the saddles' heights over their two ends within 0.008 eV of this program's on average (1.0% of their mean size), and 0.04 eV at worst."], "search": "The learned potential PET-MAD relaxed 112 starts, and then 192 changes to the lowest. The starts brought the free molecule down onto the layer or into a hole in it, or took its poses from the clean face, so a lower form may lie behind a barrier. Some were set aside, as it bonded to a spectator (58 starts); one of the slab's atoms left its site (11 starts); it broke up (6 starts); a spectator rose out of contact with the slab (1 start). Another learned potential relaxed the lowest again. DFT relaxed 6 of the proposed structures.", "reaction": "NbF5(g) → NbF5*", "its_energy_eV": {"covered": {"rev-vdW-DF2": -0.44, "r²SCAN+rVV10": -0.6, "optB88-vdW": -0.62, "RPBE": 0.18, "range": "0.80 eV, 174% of their mean size (0.18 eV without RPBE)", "signs": "differ, but only by RPBE's"}, "clean": {"rev-vdW-DF2": -0.71, "r²SCAN+rVV10": -1.01, "optB88-vdW": -0.78, "RPBE": 0.67}}, "rise_from_the_clean_face_eV": {"rev-vdW-DF2": 0.27, "r²SCAN+rVV10": 0.42, "optB88-vdW": 0.16, "RPBE": -0.48, "range": "0.90 eV, 271% of their mean size (0.26 eV without RPBE)", "signs": "differ, but only by RPBE's"}, "in_rev-vdW-DF2": {"bonded": "it lies clear of the slab", "bonded_on_the_clean_face": "Nb to 2 Nb and 3 Si; F to 1 Si (×3); F to 1 Nb", "bonds_to_the_slab_Å": "none, and the nearest contact is 3.40 Å", "own_bonds_Å": {"Nb1–F2": 1.85, "Nb1–F3": 1.85, "Nb1–F4": 1.87, "Nb1–F5": 1.84, "Nb1–F6": 1.91}, "bader_charge_e": -0.0, "bader_charges_e": {"Nb1": 2.97, "F2": -0.58, "F3": -0.58, "F4": -0.59, "F5": -0.57, "F6": -0.65}, "work_function_eV": {"the_layer_alone": 6.45, "with_it": 6.34}, "wavenumbers_cm-1": "14 20 31 41 61 65 118 124 209 214 241 264 274 582 668 696 710 719", "to_the_nearest_spectators_Å": ["F6–F(l) 2.75", "F6–F(l) 2.82", "F2–F(l) 2.86"], "structure_Å": "Nb1 0.00 0.00 2.69; F2 -1.25 0.92 1.69; F3 1.80 0.43 2.69; F4 -0.27 1.14 4.15; F5 -0.55 -1.47 3.66; F6 0.36 -1.12 1.19; F(l) 0.65 -3.62 0.05; F(l) -1.17 -0.26 -1.01; F(l) -3.78 1.88 0.76"}, "notes": ["NbF5* is bound differently on the clean face (Nb to 2 Nb and 3 Si; F to 1 Si (×3); F to 1 Nb), so the two faces' values are of unlike states."], "doubts": ["Some of these results are doubtful; see the notes after them."], "notes_on_the_results": {"doubts": ["NbF5*, with the layer, moves an atom of the slab by about 1.57 Å, so it doesn't simply lie on the face as that was cut.", "In rev-vdW-DF2 1 of 6 starts of NbF5* didn't stay as they were. The lowest of those bonded to a spectator, or changed or pushed off one, 0.00 eV below the given state, which may be short-lived.", "On PET-MAD 14 of 112 starts of NbF5* broke up, so it may split where it reaches the slab, as most of those starts put it in a ready hole in the layer. Its state is only the lowest that stayed whole.", "In NbF5* on the clean face one Nb–F bond is 2.40 Å, against another's 1.89, so that ligand has nearly left."]}, "run_times": ["a search for a fragment's layers with the learned potential PET-MAD (123 atoms): 4,929 s on 16 vCPUs (AMD EPYC).", "anneals by molecular dynamics, and relaxations with a learned potential, and not DFT (108 atoms): 101 s on one shared H100.", "relaxations with a learned potential, and not DFT, 2 runs (108 to 114 atoms): 2 to 3 s each on one shared H100.", "rev-vdW-DF2 relaxation of a slab in our DFT code, 10 runs (108 to 114 atoms): 98 to 843 s each on 16 vCPUs (AMD EPYC, Intel Xeon).", "rev-vdW-DF2 single point on a slab in our DFT code, with a search for lower electronic states, 4 runs (108 to 114 atoms): 28 to 277 s each on 16 vCPUs (AMD EPYC).", "a search for a fragment's poses with the learned potential PET-MAD (93 atoms): 901 s on 16 vCPUs (AMD EPYC).", "a search for a fragment's poses among spectators with the learned potential PET-MAD (114 atoms): 2,444 s on 16 vCPUs (Intel Xeon).", "r²SCAN+rVV10 single point on a slab in our DFT code, with a search for lower electronic states, 2 runs (108 to 114 atoms): 166 to 440 s each on 16 vCPUs (AMD EPYC, Intel Xeon).", "optB88-vdW single point on a slab in our DFT code, with a search for lower electronic states, 2 runs (108 to 114 atoms): 54 to 56 s each on 16 vCPUs (AMD EPYC).", "RPBE single point on a slab in our DFT code, with a search for lower electronic states, 2 runs (108 to 114 atoms): 37 to 50 s each on 16 vCPUs (AMD EPYC).", "rev-vdW-DF2 force constants of an adsorbate by finite differences in our DFT code (114 atoms): 529 s on 16 vCPUs (AMD EPYC)."]}